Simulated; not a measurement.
{"formula": "Hg7InS6Cl5", "space_group": "P-1", "property": "an insulator's quasiparticle gap, as photoemission measures it", "method": {"name": "G₀W₀, starting from the crystal as relaxed in r²SCAN+rVV10", "program": "dft", "settings": {"start": "r²SCAN"}, "as_run": ["G₀W₀ from r²SCAN, by the DFT code, on the structure that r²SCAN+rVV10 relaxed in the DFT code, with the screening's full dependence on frequency and without spin–orbit coupling or phonons."], "by_quantity": ["band gap, least direct gap: G₀W₀ from r²SCAN"], "in_general": "One step of many-body perturbation theory corrects a starting functional's band edges for screened exchange and correlation. Excitons, phonons and spin–orbit coupling, which usually lower absorption edges, are left out. Started from r²SCAN it averaged 0.1 eV above 24 simple solids' measured gaps, and started from HSE06 0.3, scattering by 0.2. From r²SCAN, shallow filled d levels left gaps too narrow, by 1.4 eV in CuCl and 0.5 in ZnO, probably partly because our basis is incomplete. The DFT code calculates the quasiparticle levels. Our own scripts extrapolate them in plane waves and k-points, interpolate the corrections onto the crystal's denser bands, and for heavy atoms may estimate spin–orbit coupling from its effect in r²SCAN."}, "notes": ["G₀W₀ from r²SCAN, by the DFT code, on the structure that r²SCAN+rVV10 relaxed in the DFT code, with the screening's full dependence on frequency and without spin–orbit coupling or phonons."], "structure": {"cell": {"a": 7.41, "b": 10.382, "c": 13.747, "alpha": 108.74, "beta": 104.99, "gamma": 93.9}, "sites": [["Hg", "1a", 0, 0, 0], ["Hg", "1h", 0.5, 0.5, 0.5], ["Hg", "2i", 0.0277, 0.3893, 0.663], ["Hg", "2i", 0.2147, 0.368, 0.9444], ["Hg", "2i", 0.2887, 0.1239, 0.5617], ["Hg", "2i", 0.3125, 0.7139, 0.9404], ["Hg", "2i", 0.3703, 0.9571, 0.23], ["Hg", "2i", 0.3762, 0.4589, 0.2306], ["In", "2i", 0.1185, 0.8624, 0.6763], ["S", "2i", 0.0432, 0.4995, 0.8512], ["S", "2i", 0.1292, 0.2899, 0.5064], ["S", "2i", 0.1307, 0.8324, 0.0657], ["S", "2i", 0.3609, 0.6249, 0.3924], ["S", "2i", 0.3672, 0.2696, 0.0732], ["S", "2i", 0.396, 0.9311, 0.6015], ["Cl", "2i", 0.0261, 0.9215, 0.3282], ["Cl", "2i", 0.1372, 0.2059, 0.2489], ["Cl", "2i", 0.2611, 0.6454, 0.6687], ["Cl", "2i", 0.3226, 0.9748, 0.8674], ["Cl", "2i", 0.4829, 0.3191, 0.8301]], "relaxed_in": "r²SCAN+rVV10", "starting_structure": "a measured one from the Crystallography Open Database"}, "values": {"band_gap_by_G₀W₀_from_r²SCAN_in_eV": 2.8, "least_direct_gap_by_G₀W₀_from_r²SCAN_in_eV": 2.82, "excess_of_the_least_direct_gap_over_the_band_gap_by_G₀W₀_from_r²SCAN_in_eV": 0.02}, "notes_on_the_results": {"notes": ["Band gap by G₀W₀: 2.80 eV, indirect, from the zone-boundary point k = (0, 0.5, −0.5) to Γ. The least direct gap is 2.82 eV, at Γ. Other k-points, in another valley or along a flat band, lie so near an edge in energy that whether the gap is direct is too close to tell. Taken at face value, the valence band is 0.02 eV lower at the zone-boundary point k = (0, 0.5, 0) than at the zone-boundary point k = (0, 0.5, −0.5). Here k is in the reciprocal axes of the conventional cell.", "In r²SCAN without rVV10, G₀W₀'s two edge states lie 1.89 eV apart. With bare exact exchange in place of r²SCAN's exchange and correlation they would lie 8.2 eV apart, so screening takes back 5.4 eV. The quasiparticles' weights Z are 0.76 at the top and 0.80 at the bottom.", "Convergence: 8 k-points, with the screening and the empty bands cut off at 100 eV, give an unconverged 2.77 eV. Extrapolating the mesh, from 2 and 8 points, changes that by −0.01 eV. Extrapolating the basis, by runs with harder PAW files and cutoffs of up to 260 eV on a coarser mesh, and by a remainder that is fitted to higher cutoffs in small cells, changes it by +0.03 eV. The numerical error is about ±0.05 eV, mostly from the basis."], "on_the_method": {"caveats": ["The numerical error is about ±0.05 eV, mostly from the basis."], "uncertainty_of_the_calculation": {"band gap": "0.05 eV"}}}, "run_times": {"this_calculation": ["G₀W₀@r²SCAN quasiparticle energies with their ground state, 3 runs (38 atoms, 2 k-points): from 74 s (2,390 bands, 100 eV screening cutoff) to 1.9 min (2,563 bands, 105 eV screening cutoff) on 16 vCPUs, summing to 4.5 min.", "G₀W₀@r²SCAN quasiparticle energies with their ground state, 3 runs (38 atoms): from 54 s (8 k-points, 2,390 bands, 100 eV screening cutoff) to 12 min (2 k-points, 9,315 bands, 260 eV screening cutoff) on 60 vCPUs (AMD EPYC), summing to 14 min.", "r²SCAN+rVV10 single point with band energies (38 atoms, 12 k-points, bands at 2 k-points): 24 s on 16 vCPUs (Intel Xeon).", "r²SCAN single point, 2 runs (38 atoms): 30 s (12 k-points) and 31 s (54 k-points) on 16 vCPUs.", "r²SCAN single point with band energies, 2 runs (38 atoms, 12 k-points): 30 s (bands at 29 k-points) and 68 s (bands at 74 k-points) on 16 vCPUs (AMD EPYC).", "r²SCAN+SOC single point with band energies (38 atoms, 12 k-points, with a search for the band edges over many further k-points): 3.4 min on 16 vCPUs (Intel Xeon).", "Together these used 17 vCPU-hours."]}}